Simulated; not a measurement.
{"formula": "C12H12Cl2CuN4O10", "space_group": "P-1", "property": "electric field gradients and quadrupole couplings", "method": {"name": "r²SCAN+rVV10", "program": "dft", "known_error": "In our tests on 74 crystals, none a known magnet or with a U, 83 quadrupole couplings lay typically 10% from the measured ones, but small ones can be far off, and in four salts with nearly degenerate d orbitals Fe's Mössbauer splittings were mostly 1.6 to 3 times too large."}, "notes": ["The gradients are for atoms at rest. Vzz is the tensor's principal value of largest size. A coupling is the size of eQVzz/h, for the isotope's tabulated quadrupole moment Q (Stone, IAEA, INDC(NDS)-0833, 2021). A site's number counts its element's sites in the structure's order.", "The gradients are those of the magnetic state, whose order, uneven filling of the orbitals or slight distortion can give a site a gradient or an asymmetry that the structure's symmetry forbids. Where it makes a site's atoms differ, the largest is given. An NQR line leaves out the hyperfine field of that order, which would split it.", "Our tests had no ²H, and no ¹⁴N in a molecule. Where water or a CH₃, NH₃ or NH₄ group turns, a measured coupling is an average, and can be far smaller.", "The remaining notes are on the crystal's structure and ground state.", "Without a U, the gap in r²SCAN+rVV10 of a compound with moments on an open d shell can be several times too narrow.", "r²SCAN+rVV10 can choose the wrong magnetic order, or give one to a crystal that really has none."], "caution": "Some of these results are doubtful; see the notes after them.", "values": {"sites": {"Cu": {"Vzz_1e21_V_per_m2": -7.57, "asymmetry": 0.6, "Vzz_axis": "at 89° to its shortest bond (to O)", "isotope": "63Cu", "quadrupole_coupling_size_MHz": 40.3, "highest_NQR_line_MHz": 21.3}, "C1": {"Vzz_1e21_V_per_m2": 3.46, "asymmetry": 0.17}, "C2": {"Vzz_1e21_V_per_m2": -2.1, "asymmetry": 0.8}, "C3": {"Vzz_1e21_V_per_m2": 4.42, "asymmetry": 0.19}, "C4": {"Vzz_1e21_V_per_m2": 3.48, "asymmetry": 0.39}, "C5": {"Vzz_1e21_V_per_m2": 3.28, "asymmetry": 0.91}, "C6": {"Vzz_1e21_V_per_m2": 3.18, "asymmetry": 0.11}, "O1": {"Vzz_1e21_V_per_m2": 10.6, "asymmetry": 0.84, "isotope": "17O", "quadrupole_coupling_size_MHz": 6.54, "highest_NQR_line_MHz": 1.78}, "O2": {"Vzz_1e21_V_per_m2": 19.2, "asymmetry": 0.03, "isotope": "17O", "quadrupole_coupling_size_MHz": 11.9, "highest_NQR_line_MHz": 3.57}, "O3": {"Vzz_1e21_V_per_m2": 19.7, "asymmetry": 0.06, "isotope": "17O", "quadrupole_coupling_size_MHz": 12.2, "highest_NQR_line_MHz": 3.65}, "O4": {"Vzz_1e21_V_per_m2": 19.7, "asymmetry": 0.06, "isotope": "17O", "quadrupole_coupling_size_MHz": 12.2, "highest_NQR_line_MHz": 3.66}, "O5": {"Vzz_1e21_V_per_m2": 19.8, "asymmetry": 0.03, "isotope": "17O", "quadrupole_coupling_size_MHz": 12.3, "highest_NQR_line_MHz": 3.69}, "N1": {"Vzz_1e21_V_per_m2": -5.67, "asymmetry": 0.08, "isotope": "14N", "quadrupole_coupling_size_MHz": 2.8, "highest_NQR_line_MHz": 2.15}, "N2": {"Vzz_1e21_V_per_m2": -5.29, "asymmetry": 0.39, "isotope": "14N", "quadrupole_coupling_size_MHz": 2.61, "highest_NQR_line_MHz": 2.22}, "H1": {"Vzz_1e21_V_per_m2": 2.8, "asymmetry": 0.07, "isotope": "2H", "quadrupole_coupling_size_MHz": 0.193, "highest_NQR_line_MHz": 0.148}, "H2": {"Vzz_1e21_V_per_m2": 2.7, "asymmetry": 0.04, "isotope": "2H", "quadrupole_coupling_size_MHz": 0.187, "highest_NQR_line_MHz": 0.142}, "H3": {"Vzz_1e21_V_per_m2": 3.28, "asymmetry": 0.17, "isotope": "2H", "quadrupole_coupling_size_MHz": 0.227, "highest_NQR_line_MHz": 0.18}, "H4": {"Vzz_1e21_V_per_m2": 2.72, "asymmetry": 0.07, "isotope": "2H", "quadrupole_coupling_size_MHz": 0.188, "highest_NQR_line_MHz": 0.144}, "H5": {"Vzz_1e21_V_per_m2": 3.16, "asymmetry": 0.14, "isotope": "2H", "quadrupole_coupling_size_MHz": 0.218, "highest_NQR_line_MHz": 0.171}, "H6": {"Vzz_1e21_V_per_m2": 2.88, "asymmetry": 0.04, "isotope": "2H", "quadrupole_coupling_size_MHz": 0.199, "highest_NQR_line_MHz": 0.151}, "Cl": {"Vzz_1e21_V_per_m2": -0.8, "asymmetry": 0.86, "isotope": "35Cl", "quadrupole_coupling_size_MHz": 1.58, "highest_NQR_line_MHz": 0.883}}}, "structure": {"cell": {"a": 5.638, "b": 8.895, "c": 9.211, "alpha": 95.35, "beta": 101.72, "gamma": 108.47}, "sites": [["Cu", "1a", 0, 0, 0], ["C", "2i", 0.0153, 0.6778, 0.2901], ["C", "2i", 0.0151, 0.2021, 0.7889], ["C", "2i", 0.1569, 0.5876, 0.2442], ["C", "2i", 0.1555, 0.0926, 0.7548], ["C", "2i", 0.2192, 0.7424, 0.0464], ["C", "2i", 0.2601, 0.6208, 0.1216], ["O", "2i", 0.1842, -0.0027, 0.8446], ["O", "2i", 0.2637, 0.6557, 0.6228], ["O", "2i", 0.3278, 0.3218, 0.4236], ["O", "2i", 0.3631, 0.255, 0.1752], ["O", "2i", 0.4188, 0.0881, 0.3567], ["N", "2i", 0.0844, 0.8284, 0.0914], ["N", "2i", 0.2469, 0.0957, 0.6347], ["H", "2i", 0.0672, 0.3472, 0.6147], ["H", "2i", 0.1845, 0.493, 0.3043], ["H", "2i", 0.2359, 0.175, 0.5632], ["H", "2i", 0.2936, 0.772, 0.9492], ["H", "2i", 0.3482, 0.0217, 0.6179], ["H", "2i", 0.3696, 0.5519, 0.0827], ["Cl", "2i", 0.4646, 0.254, 0.3333]], "relaxed_in": "r²SCAN+rVV10", "starting_structure": "a measured one from the Crystallography Open Database"}, "ground_state": {"method": "r²SCAN+rVV10", "program": "dft", "energy_above_hull_meV_per_atom": 565, "magnetic_order": "ferromagnetic", "kind_of_order_is_decided_in_this_method": false}, "notes_on_the_results": {"notes": ["By Löwdin's projections, Cu's d orbitals hold 9.28 electrons, and dxy + dx²−y² − (dxz + dyz)/2 − dz² is −0.58, with z along the axis of Vzz. These counts move charge from anions to cations, so they compare only between sites with like neighbours, and to about 0.03 electron. A positive imbalance makes Vzz more positive, but uneven p orbitals, which aren't counted, often outweigh it.", "Where the asymmetry is near 1, Vzz's sign and axis say little.", "The remaining notes are on the crystal's structure and ground state.", "Its volume ends 8% smaller than in the measured structure from which it began. The calculation leaves out thermal and zero-point expansion.", "The magnetic order is undecided, since the lowest states are too close to rank with confidence."]}, "run_times": {"this_property": ["r²SCAN+rVV10 single point with electric field gradients (41 atoms, 120 k-points, spin-polarised): 86 s on 16 vCPUs (AMD EPYC).", "r²SCAN+rVV10 single point (41 atoms, 120 k-points, spin-polarised): 89 s on 16 vCPUs (AMD EPYC).", "Together these used 47 vCPU-minutes."]}}